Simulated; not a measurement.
{"formula": "Li2Ga3SbO8", "space_group": "R-3m", "property": "effective masses", "method": {"name": "r²SCAN without spin–orbit coupling or phonons, as the bare bands' conductivity masses, averaged over each edge's carriers at 300 K", "program": "The DFT code and BoltzTraP2 26.3.1", "known_error": "We have no test on bands as narrow as its holes', whose masses depend strongly on the functional, and whose real carriers often hop as small polarons, while in our tests the electrons' masses of 12 semiconductors were 8% off HSE06's."}, "notes": ["A carrier's mass is the harmonic mean over directions.", "The distance to the next band is the least at one k-point, among the states within 0.1 eV of the edge.", "Coordinates of k are in the reciprocal axes of the conventional cell.", "The remaining notes are on the crystal's structure and ground state.", "The gap in r²SCAN is typically 20 to 30% too narrow, by our tests."], "values": {"electron_mass_mₑ": 0.38, "electron_masses_by_direction_mₑ": {"in the ab plane": 0.41, "along c": 0.34}, "electron_density_of_states_mass_mₑ": 0.38, "effective_density_of_conduction_states_at_300_K_per_cm3": 5.8e+18, "conduction_bottom_at": "Γ", "distance_to_the_next_conduction_band_eV": 2.5, "hole_mass_mₑ": 4.1, "hole_masses_by_direction_mₑ": {"in the ab plane": 2.9, "along c": 18}, "hole_density_of_states_mass_mₑ": 9.9, "effective_density_of_valence_states_at_300_K_per_cm3": 7.9e+20, "valence_top_at": "zone-boundary point k = (0, 0, 1.5)", "distance_to_the_next_valence_band_eV": 0.0}, "structure": {"cell": {"a": 5.877, "c": 14.786}, "sites": [["Li", "6c", 0, 0, 0.3681], ["Ga", "9d", 0.5, 0, 0.5], ["Sb", "3a", 0, 0, 0], ["O", "6c", 0, 0, 0.2325], ["O", "18h", 0.1525, 0.8475, 0.0848]], "relaxed_in": "r²SCAN", "starting_structure": "a calculated one, made by putting other elements into a structure from the Materials Project or the Crystallography Open Database and relaxing it with the learned potential PET-OMat"}, "ground_state": {"method": "r²SCAN", "program": "dft", "energy_above_hull_meV_per_atom": 20, "magnetic_order": "none"}, "notes_on_the_results": {"notes": ["Two bands meet at the valence top, to within 5 meV."]}, "run_times": {"this_property": ["r²SCAN single point with band energies, 2 runs (14 atoms, 4×4×4 k-mesh): 6 s (bands at 44 k-points) and 6 s (bands at 34 k-points) on 4 vCPUs (AMD EPYC).", "r²SCAN single point with band energies, 4 runs (14 atoms, 4×4×4 k-mesh): from 5 s (bands at 252 k-points) to 8 s (bands at 320 k-points) on 16 vCPUs (AMD EPYC), summing to 28 s.", "BoltzTraP2, band interpolation and Boltzmann transport (14 atoms, 8 bands, 573 irreducible k-points): 48 s on 4 vCPUs (AMD EPYC).", "Together these used 11 vCPU-minutes."]}}